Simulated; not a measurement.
{"formula": "Si", "space_group": "Fd-3m", "property": "a dopant's or impurity's charge states, levels and formation energy", "of": {"defect": "S on Si's site"}, "series": ["Guests on Si's site in Si (Fd-3m)", "S on Si's site in different crystals"], "results": {"r²SCAN": {"method": {"name": "r²SCAN supercell at one k-point, searched from several starting structures in PBEsol, corrected for its size, and set against HSE06's band edges, with the energies of the states that are stable or nearly so from a larger supercell of 128 atoms at four k-points", "program": "VASP 6.6.1 for the supercells and the alignment of the band edges, and our DFT code for the host's permittivities, gap in HSE06 and competing phases, with our own scripts for the search, the relaxations and the size correction", "known_error": "As it's run here, against 16 measured levels of s and p elements on a site (12 in Si or Ge), this method was 0.09 eV off on average, or 7% of the gap (34% at worst), where guessing mid-gap is 31% off. That passed our mark. It gave no value for 2 more. The tests of the method as it's run here weren't blind: the calculation, and our rules for which values count, were refined after results on those cases had been seen, though nothing was fitted to them. Formation energies were checked only for 8 interstitial 3d metals in Si, and were 0.43 eV (16%) from measured ones on average, and mostly too low.", "formation_energies": "They are VASP's, all lowered by 0.04 eV, which is our DFT code's difference from it on single points at a charge of +1, each with its own elements. That is because VASP's PAW files here are lighter."}, "values": {"host_band_gap_in_HSE06_eV": 1.14, "stable_charges": [2, 1, 0], "further_charges_may_be_stable": true, "transition_levels": [{"charges": "+2/+1", "above_valence_band_eV": 0.41, "below_conduction_band_eV": 0.73}, {"charges": "+1/0", "above_valence_band_eV": 0.83, "below_conduction_band_eV": 0.31}], "formation_energy_with_fermi_level_at_valence_band_top_eV": {"+2": 1.36, "+1": 1.77, "0": 2.6}, "formation_energy_with_fermi_level_in_mid_gap_eV": 2.34, "growth_for_these_energies": {"favours_the_defect": "most", "chemical_potentials_from_elements_at_0_K_eV": {"S": -1.14, "Si": 0.0}, "in_equilibrium_with": ["solid SiS₂ from the Materials Project"]}, "unpaired_electrons": {"+2": 0, "+1": 1, "0": 0}, "capture_of_a_carrier": {"check_of_the_relaxation_energy": {"in_the_first_supercell_at_one_k_point_eV": 0.09, "in_128_atoms_with_four_k_points_eV": 0.03, "note": "If the defect's level is nearly degenerate, those four can hide a real Jahn–Teller distortion, and that cell's value may itself be too low."}, "doubt": "In r²SCAN a larger supercell with four k-points makes the relaxation energy 67% lower. If the defect's level is nearly degenerate, those four can hide a real Jahn–Teller distortion, and that cell's value may itself be too low. Neither cell's value is known to be right. This capture's own is the first cell's, so it and the distance, Huang–Rhys factor, barrier and emission that go with it can't be trusted. The zero-phonon line doesn't depend on it.", "charge_before": 2, "captures": "electron", "zero_phonon_line_eV": 0.73, "relaxation_energy_eV": 0.09, "mean_phonon_energy_meV": 41, "huang_rhys_factor": null, "classical_barrier_to_nonradiative_capture_eV": null, "emission_peak_if_radiative_eV": null, "emission_width_at_300_K_eV": null}}, "bader_charges": {"method": "Bader's partition of r²SCAN's density in our DFT code, on VASP's structures and spins, in units of e. They are usually much smaller than formal charges.", "doubt": "For this defect, or for many in silicon, our DFT code warned of the partition, or left some electrons in basins without a nucleus. So all these charges may be far off.", "by_the_cell's_charge": {"+2": {"guest": -1.2, "atom_that_it_replaces": 0.0, "nearest_neighbours": [{"element": "Si", "count": 4, "mean_charge": 0.02, "in_the_perfect_crystal": 0.0}]}, "+1": {"guest": -1.14, "atom_that_it_replaces": 0.0, "nearest_neighbours": [{"element": "Si", "count": 4, "mean_charge": 0.0, "in_the_perfect_crystal": 0.0}]}, "0": {"guest": -1.11, "atom_that_it_replaces": 0.0, "nearest_neighbours": [{"element": "Si", "count": 4, "mean_charge": -0.06, "in_the_perfect_crystal": 0.0}]}}}, "second_code": {"method": "Our DFT code repeated the stable states in r²SCAN as single points on VASP's structures and spins, with its own PAW files and its own energies of the elements. It then searched each for a lower electronic state, with the spin free and the atoms held. The structures, the band edges, any change in a larger supercell and any hydrogen-like estimate are taken from the first calculation, so those aren't checked.", "levels_above_valence_band": {"(+2/+1)": {"VASP_eV": 0.41, "dft_eV": 0.42, "difference_as_percent_of_the_gap": 0.3}, "(+1/0)": {"VASP_eV": 0.83, "dft_eV": 0.83, "difference_as_percent_of_the_gap": -0.2}}, "formation_energy_from_the_elements_in_mid_gap": {"VASP_eV": 1.25, "dft_eV": 1.21, "difference_as_percent": -3.2}, "search_by_charge": {"+2": "It found no state more than 0.05 eV lower.", "+1": "It found no state more than 0.05 eV lower.", "0": "It found no state more than 0.05 eV lower."}}, "g0w0": {"method": "Our DFT code ran G₀W₀ from r²SCAN, without spin–orbit coupling, on the host's own cell, with a k-mesh of 5×5×5, and on the defect's closed shells, with the supercell's 54 sites and one k-point. A closed shell's quasiparticle gives the level with the atoms held, and our own code corrects that for the cell's size, taking its charge as a point. VASP's energy of the relaxation that follows is added where an electron leaves, and subtracted where one arrives. A level that takes several electrons at once is the mean of its steps. These levels weren't converged in the cell's size or checked against measurements, and a d or f level can depend strongly on the functional from which G₀W₀ starts.", "host's_gap_eV": 1.29, "levels": {"(+2/+1)": {"r²SCAN's_level_as_percent_of_HSE06's_gap": 36, "G₀W₀'s_level_above_its_valence_band_eV": 0.52, "as_percent_of_its_gap": 40, "steps": [{"from_charge": 2, "to_charge": 1, "G₀W₀'s_level_with_the_atoms_held_eV": 0.49, "r²SCAN's_relaxation_energy_eV": 0.1, "change_in_a_larger_supercell_eV": 0.12}]}, "(+1/0)": {"r²SCAN's_level_as_percent_of_HSE06's_gap": 73, "G₀W₀'s_level_above_its_valence_band_eV": 0.98, "as_percent_of_its_gap": 76, "steps": [{"from_charge": 0, "to_charge": 1, "G₀W₀'s_level_with_the_atoms_held_eV": 0.95, "r²SCAN's_relaxation_energy_eV": 0.04, "change_in_a_larger_supercell_eV": -0.01}]}}}}, "HSE06": {"method": {"name": "HSE06 supercell at one k-point, with the atoms relaxed from where r²SCAN left them after a search in PBEsol, and corrected for its size, with r²SCAN's changes of energy in a larger supercell of 128 atoms at four k-points", "program": "Our DFT code, after the semilocal runs in VASP 6.6.1, with our own scripts for the search, the relaxations and the size correction", "known_error": "As it's run here, against 18 measured levels of s and p elements on a site (13 in Si or Ge), this method was 0.08 eV off on average, or 9% of the gap (36% at worst), and mostly too high, where guessing mid-gap is 32% off. That passed our mark. The tests of the method as it's run here weren't blind: the calculation, and our rules for which values count, were refined after results on those cases had been seen, though nothing was fitted to them."}, "values": {"host_band_gap_eV": 1.14, "stable_charges": [2, 1, 0], "further_charges_may_be_stable": true, "transition_levels": [{"charges": "+2/+1", "above_valence_band_eV": 0.46, "below_conduction_band_eV": 0.68}, {"charges": "+1/0", "above_valence_band_eV": 0.84, "below_conduction_band_eV": 0.3}], "capture_of_a_carrier": {"check_of_the_relaxation_energy": {"in_the_first_supercell_at_one_k_point_eV": 0.09, "in_128_atoms_with_four_k_points_eV": 0.03, "note": "If the defect's level is nearly degenerate, those four can hide a real Jahn–Teller distortion, and that cell's value may itself be too low."}, "doubt": "In r²SCAN a larger supercell with four k-points makes the relaxation energy 67% lower. If the defect's level is nearly degenerate, those four can hide a real Jahn–Teller distortion, and that cell's value may itself be too low. Neither cell's value is known to be right. This capture's own is the first cell's, so it and the distance, Huang–Rhys factor, barrier and emission that go with it can't be trusted. The zero-phonon line doesn't depend on it.", "charge_before": 2, "captures": "electron", "zero_phonon_line_eV": 0.68, "relaxation_energy_eV": 0.09, "mean_phonon_energy_meV": 41, "huang_rhys_factor": null, "classical_barrier_to_nonradiative_capture_eV": null, "emission_peak_if_radiative_eV": null, "emission_width_at_300_K_eV": null}}}, "DD-RSH-CAM": {"method": {"name": "DD-RSH-CAM supercell at one k-point, with the atoms relaxed from where r²SCAN left them after a search in PBEsol, and corrected for its size, with r²SCAN's changes of energy in a larger supercell of 128 atoms at four k-points", "program": "Our DFT code, after the semilocal runs in VASP 6.6.1, with our own scripts for the search, the relaxations and the size correction", "known_error": "As it's run here, against 16 measured levels of s and p elements on a site (13 in Si or Ge), this method was 0.10 eV off on average, or 10% of the gap (42% at worst), and mostly too high, where guessing mid-gap is 31% off. That passed our mark. It gave no value for 2 more. The tests of the method as it's run here weren't blind: the calculation, and our rules for which values count, were refined after results on those cases had been seen, though nothing was fitted to them."}, "values": {"host_band_gap_eV": 1.09, "stable_charges": [2, 1, 0], "further_charges_may_be_stable": true, "transition_levels": [{"charges": "+2/+1", "above_valence_band_eV": 0.4, "below_conduction_band_eV": 0.69}, {"charges": "+1/0", "above_valence_band_eV": 0.75, "below_conduction_band_eV": 0.33}], "capture_of_a_carrier": {"check_of_the_relaxation_energy": {"in_the_first_supercell_at_one_k_point_eV": 0.09, "in_128_atoms_with_four_k_points_eV": 0.03, "note": "If the defect's level is nearly degenerate, those four can hide a real Jahn–Teller distortion, and that cell's value may itself be too low."}, "doubt": "In r²SCAN a larger supercell with four k-points makes the relaxation energy 67% lower. If the defect's level is nearly degenerate, those four can hide a real Jahn–Teller distortion, and that cell's value may itself be too low. Neither cell's value is known to be right. This capture's own is the first cell's, so it and the distance, Huang–Rhys factor, barrier and emission that go with it can't be trusted. The zero-phonon line doesn't depend on it.", "charge_before": 2, "captures": "electron", "zero_phonon_line_eV": 0.69, "relaxation_energy_eV": 0.08, "mean_phonon_energy_meV": 41, "huang_rhys_factor": null, "classical_barrier_to_nonradiative_capture_eV": null, "emission_peak_if_radiative_eV": null, "emission_width_at_300_K_eV": null}}}}, "formation_energy_from_the_elements_in_mid_gap": {"about": "The guest comes from its element at 0 K, and any atom that it replaces returns to its own, so no compound limits their chemical potentials. The Fermi level is in the middle of HSE06's gap, and each method has its own lowest charge there. The elements have r²SCAN's structures and magnetic orders in each method, but for weak moments and moves worth under 0.05 eV, and any change that r²SCAN found in a larger supercell is added in each. Unless it's noted otherwise, the r²SCAN and rev-vdW-DF2 values are VASP's, shifted by our DFT code's difference from it on single points in r²SCAN. The HSE06 value comes from the same code and supercells as its levels, with no dispersion forces. The rev-vdW-DF2 value comes from single points in VASP on r²SCAN's structures and spins, at each charge within 0.5 eV of the lowest in r²SCAN. HSE06's and rev-vdW-DF2's formation energies haven't been checked against measurements.", "r²SCAN": {"program": "VASP, shifted towards our DFT code", "charge": 1, "energy_eV": 1.21}, "HSE06": {"program": "our DFT code", "charge": 1, "energy_eV": 1.35, "by_charge_with_fermi_level_at_valence_band_top_eV": {"+2": 0.32, "+1": 0.78, "0": 1.61}}, "rev-vdW-DF2": {"program": "VASP, shifted towards our DFT code", "charge": 1, "energy_eV": 1.05}, "agreement": {"on_the_sign": "they agree", "spread_eV": 0.3, "spread_as_percent_of_the_mean_size": 25}}, "explaining_quantities": {"about": "These are for the first supercell, and the charges that came out stable, except those whose energy is only an estimate. Each functional relaxes from the last one's structure, and stops once it's predicted to gain under 8 meV more (16 in r²SCAN, after its first step), so distances may be a few hundredths of an Å off its own minimum, or still the last one's. One k-point can split bonds that should be equal, by as much as 6% for a soft centre in a narrow gap, and so a splitting of that size doesn't show a real distortion. A guest's move off its site may be false too. Orbitals are Kohn–Sham ones at the supercell's one k-point, which misses the band edges, and count from that functional's own valence-band top with no correction for the cell's charge, so they aren't transition levels. The nearest atoms needn't all be bonded.", "host_band_edges_on_r²SCAN's_structure_with_the_mean_potentials_aligned": {"r²SCAN": {"valence_band_top_eV": 0.0, "conduction_band_bottom_eV": 0.79}, "HSE06": {"valence_band_top_eV": -0.26, "conduction_band_bottom_eV": 0.88}}, "host_static_permittivity_in_r²SCAN_principal_values": [11.7, 11.7, 11.7], "r²SCAN": {"moments_and_shares": "within VASP's atomic spheres", "nearest_atoms_of_the_replaced_atom_Å": {"Si": [2.35, 2.35, 2.36, 2.36]}, "by_charge": {"+2": {"no_atom_moved_in_this_functional": true, "nearest_atoms_Å": {"Si": [2.42, 2.43, 2.44, 2.45]}, "guest_off_its_site_Å": 0.04, "largest_move_of_a_host_atom_Å": 0.1, "the_cell's_moment_μB": 0, "highest_filled_orbital": {"eV": -0.29, "percent_on_the_guest": 1}, "lowest_empty_orbital": {"eV": 0.52, "percent_on_the_guest": 22}}, "+1": {"no_atom_moved_in_this_functional": true, "nearest_atoms_Å": {"Si": [2.4, 2.41, 2.47, 2.48]}, "guest_off_its_site_Å": 0.02, "largest_move_of_a_host_atom_Å": 0.12, "the_cell's_moment_μB": 1, "moment_on_the_guest_μB": 0.07, "highest_filled_orbital": {"eV": 0.38, "percent_on_the_guest": 21}, "lowest_empty_orbital": {"eV": 0.8, "percent_on_the_guest": 20}}, "0": {"no_atom_moved_in_this_functional": true, "nearest_atoms_Å": {"Si": [2.37, 2.38, 2.5, 2.51]}, "guest_off_its_site_Å": 0.02, "largest_move_of_a_host_atom_Å": 0.18, "the_cell's_moment_μB": 0, "highest_filled_orbital": {"eV": 0.66, "percent_on_the_guest": 20}, "lowest_empty_orbital": {"eV": 1.23, "percent_on_the_guest": 4}}}}, "HSE06": {"moments_and_shares": "Hirshfeld's and Voronoi's, in our DFT code", "nearest_atoms_of_the_replaced_atom_Å": {"Si": [2.35, 2.35, 2.36, 2.36]}, "by_charge": {"+2": {"no_atom_moved_in_this_functional": true, "nearest_atoms_Å": {"Si": [2.42, 2.43, 2.44, 2.45]}, "guest_off_its_site_Å": 0.04, "largest_move_of_a_host_atom_Å": 0.1, "the_cell's_moment_μB": 0, "highest_filled_orbital": {"eV": -0.36, "percent_on_the_guest": 1}, "lowest_empty_orbital": {"eV": 0.96, "percent_on_the_guest": 11}}, "+1": {"no_atom_moved_in_this_functional": true, "nearest_atoms_Å": {"Si": [2.4, 2.41, 2.47, 2.48]}, "guest_off_its_site_Å": 0.02, "largest_move_of_a_host_atom_Å": 0.12, "the_cell's_moment_μB": 1, "moment_on_the_guest_μB": 0.12, "highest_filled_orbital": {"eV": 0.54, "percent_on_the_guest": 12}, "lowest_empty_orbital": {"eV": 1.2, "percent_on_the_guest": 9}}, "0": {"no_atom_moved_in_this_functional": true, "nearest_atoms_Å": {"Si": [2.37, 2.38, 2.5, 2.51]}, "guest_off_its_site_Å": 0.02, "largest_move_of_a_host_atom_Å": 0.18, "the_cell's_moment_μB": 0, "highest_filled_orbital": {"eV": 0.79, "percent_on_the_guest": 10}, "lowest_empty_orbital": {"eV": 1.62, "percent_on_the_guest": 2}}}}, "DD-RSH-CAM": {"moments_and_shares": "Hirshfeld's and Voronoi's, in our DFT code", "nearest_atoms_of_the_replaced_atom_Å": {"Si": [2.35, 2.35, 2.36, 2.36]}, "by_charge": {"+2": {"no_atom_moved_in_this_functional": true, "nearest_atoms_Å": {"Si": [2.42, 2.43, 2.44, 2.45]}, "guest_off_its_site_Å": 0.04, "largest_move_of_a_host_atom_Å": 0.1, "the_cell's_moment_μB": 0, "highest_filled_orbital": {"eV": -0.34, "percent_on_the_guest": 1}, "lowest_empty_orbital": {"eV": 0.91, "percent_on_the_guest": 11}}, "+1": {"no_atom_moved_in_this_functional": true, "nearest_atoms_Å": {"Si": [2.4, 2.41, 2.47, 2.48]}, "guest_off_its_site_Å": 0.02, "largest_move_of_a_host_atom_Å": 0.12, "the_cell's_moment_μB": 1, "moment_on_the_guest_μB": 0.12, "highest_filled_orbital": {"eV": 0.46, "percent_on_the_guest": 11}, "lowest_empty_orbital": {"eV": 1.13, "percent_on_the_guest": 9}}, "0": {"no_atom_moved_in_this_functional": true, "nearest_atoms_Å": {"Si": [2.37, 2.38, 2.5, 2.51]}, "guest_off_its_site_Å": 0.02, "largest_move_of_a_host_atom_Å": 0.18, "the_cell's_moment_μB": 0, "highest_filled_orbital": {"eV": 0.69, "percent_on_the_guest": 10}, "lowest_empty_orbital": {"eV": 1.55, "percent_on_the_guest": 2}}}}}, "structure": {"host": {"relaxed_in": "r²SCAN", "relaxed_by": "our DFT code", "origin_choice": 2, "cell": {"a": 5.444}, "sites": [["Si", "8a", 0.125, 0.125, 0.125]], "starting_structure": "a measured one from the Crystallography Open Database"}, "defect_in_r²SCAN": {"supercell_vectors_Å": [[8.167, -8.167, 0.0], [8.167, 0.0, 8.167], [0.0, -8.167, 8.167]], "the_16_nearest_atoms_from_the_guest_by_charge_Å": {"+2": [["Si", 1.41, 1.41, -1.37], ["Si", -1.4, 1.38, 1.43], ["Si", -1.43, -1.43, -1.38], ["Si", 1.39, -1.4, 1.44], ["Si", -0.04, 2.72, -2.7], ["Si", 2.73, -0.04, -2.7], ["Si", -2.74, 0.02, -2.7], ["Si", 0.02, -2.74, -2.7], ["Si", -2.73, 2.71, 0.0], ["Si", 2.72, -2.73, 0.0], ["Si", 2.73, 2.73, 0.08], ["Si", 0.04, 2.72, 2.76], ["Si", 2.73, 0.04, 2.76], ["Si", -2.74, -2.75, 0.08], ["Si", -2.73, -0.06, 2.76], ["Si", -0.05, -2.74, 2.76]], "+1": [["Si", 1.39, 1.39, -1.38], ["Si", -1.39, -1.39, -1.39], ["Si", -1.43, 1.45, 1.4], ["Si", 1.45, -1.44, 1.4], ["Si", -2.72, 0.03, -2.71], ["Si", -0.02, 2.72, -2.7], ["Si", 2.72, -0.03, -2.7], ["Si", 0.03, -2.72, -2.71], ["Si", -2.72, -2.72, 0.05], ["Si", 2.73, 2.72, 0.06], ["Si", -2.73, -0.01, 2.74], ["Si", -0.01, -2.73, 2.74], ["Si", 0.01, 2.74, 2.74], ["Si", 2.74, 0.01, 2.74], ["Si", -2.74, 2.75, -0.01], ["Si", 2.75, -2.74, -0.01]], "0": [["Si", 1.36, 1.37, -1.37], ["Si", -1.35, -1.36, -1.4], ["Si", 1.49, -1.46, 1.37], ["Si", -1.46, 1.51, 1.38], ["Si", -2.7, -2.7, 0.03], ["Si", -2.7, 0.03, -2.71], ["Si", 0.03, -2.7, -2.71], ["Si", 2.71, -0.01, -2.7], ["Si", -0.02, 2.72, -2.7], ["Si", 2.72, 2.72, 0.04], ["Si", 0.03, -2.72, 2.72], ["Si", -2.72, 0.03, 2.72], ["Si", 2.74, 0.0, 2.72], ["Si", -0.01, 2.75, 2.72], ["Si", 2.77, -2.74, -0.02], ["Si", -2.75, 2.77, -0.01]]}}}, "notes": {"on all the methods": ["Charges from +2 to 0 were calculated, in a supercell of 54 atoms whose images lie 11.5 Å apart. There, at one mean-value k-point, away from Γ, VASP relaxed 22 defect structures with PBEsol, and then, with r²SCAN, the best at each charge that the defect held. A relaxation stops, often at its first step in the second functional, once it is predicted to gain under 4 meV more in the first or 8 meV in the second (16 after its first step), and that gain is counted. One that runs out of steps may have up to 50 meV left. The size correction (after Kumagai and Oba) uses a static permittivity of 11.7. Of the structures in PBEsol, 12 began from random distortions, at charges of +2, +1 and 0. Where PBEsol left other forms near the best there, the lowest few were relaxed in r²SCAN too. That stage found no clearly lower state that is counted.", "No run was made at a negative charge, since the search stops where PBEsol shows no level of the defect's own for more electrons, so such a state isn't ruled out.", "Only the nearest neighbours are listed, so longer bonds may be left out.", "Every value leaves out spin–orbit coupling, which in r²SCAN narrows the host's gap by 0.02 eV (2%).", "The host was relaxed with its symmetry kept. On a coarser k-mesh that both codes took, VASP's gap with the supercell's PAW files differs from our DFT code's in HSE06 by +0.010 eV (+0.9%), and in DD-RSH-CAM by +0.034 eV (+3.1%).", "DD-RSH-CAM's share of exact exchange comes from the electronic permittivity in r²SCAN, and wasn't made self-consistent. Fitted to the screening in the random-phase approximation on r²SCAN's bands, its inverse range is 1.23 Å⁻¹.", "The search can still miss a lower structure. In 91 settled defects of a random sample, twelve further random starting structures at each charge that they held lowered the least energy at some Fermi level by over 0.1 eV in 11, in r²SCAN's first supercell. The median of those falls was 0.4 eV (17% of the gap), and the largest 1.9 eV. Counting unstable charges too, 27 of 424 states fell by over 0.1 eV. This record's values include no such further random structures.", "To scale any error here, 0.1 eV is 8.8% of this crystal's gap in HSE06. The tests and other runs of ours that the methods' notes cite mostly used earlier builds of the programs."], "on r²SCAN": ["Aligned by the mean electrostatic potential, HSE06's valence-band top lies 0.26 eV below r²SCAN's, and its conduction-band bottom 0.09 eV above r²SCAN's, whose gap is 0.79 eV with the supercell's settings. Unless it is said below, a deep level stays put while those edges move, so its depth changes by that edge's shift.", "With r²SCAN, VASP also relaxed the states that are stable or nearly so in a larger supercell, of 128 atoms whose images lie 15.4 Å apart, and corrected them likewise. That changed their energies by −0.02 eV at +2, +0.10 eV at +1 and +0.09 eV at 0. In that cell they and the perfect crystal were last relaxed with four k-points in place of one, which by itself changed their energies by up to 0.05 eV. The results include those changes, while the structures and the relaxation that follows a capture are the first cell's. Any other charge takes the change of the nearest one that was repeated. Counting from the valence-band top, the first cell alone gave (+2/+1) at 0.29 eV; (+1/0) at 0.84 eV. A still larger cell might move (+2/+1) and the formation energy by up to as much again, either way.", "At a charge of +2, it has 4 Si at 2.42 to 2.45 Å, where Si had 4 Si at 2.36 Å. At a charge of +1, with one unpaired electron and 69% of the atoms' spin on two Si and one S, it has 4 Si at 2.40 to 2.48 Å, where Si had 4 Si at 2.36 Å. At a charge of 0, it has 4 Si at 2.37 to 2.51 Å, where Si had 4 Si at 2.36 Å.", "At a charge of +2 the defect can capture an electron from the conduction-band bottom, which frees 0.73 eV. The atoms then move, by 0.9 amu^½ Å in mass-weighted distance, and give 0.09 eV to phonons. By the forces that set off that motion, the phonons' mean energy is 41 meV. Any error in HSE06's gap passes into these energies. In our tests of an earlier version of this method in GaN, emission peaks were 0.15 to 0.9 eV too low, or 4 to 26% of its gap. In r²SCAN a larger supercell with four k-points makes the relaxation energy 67% lower. If the defect's level is nearly degenerate, those four can hide a real Jahn–Teller distortion, and that cell's value may itself be too low. Neither cell's value is known to be right. This capture's own is the first cell's, so it and the distance, Huang–Rhys factor, barrier and emission that go with it can't be trusted. The zero-phonon line doesn't depend on it.", "The chemical potentials rest on energies at 0 K in r²SCAN, by our DFT code, of the elements, the host and any competing phases, each relaxed within its symmetry and searched for lower magnetic states in small cells. Those phases were picked from lists of known and predicted crystals by earlier calculations and learned potentials' estimates, so one may have been missed. Unmeasured cells that seem to be only the host with a little of the guest weren't counted."], "on HSE06": ["Our DFT code then relaxed the perfect cell and three of the defect's structures in HSE06, on the same lattice. The perfect cell's atoms hardly moved. The valence-band top is the perfect cell's highest level, moved by HSE06's step from its k-point to the true top, and the gap of 1.1 eV is HSE06's by our DFT code.", "At each structure's end our DFT code searched for a lower electronic state, with the net spin free. The atoms were held in that search, so it can miss a state that is lower only once they have moved. For the states that count it found none more than 0.03 eV lower.", "With r²SCAN, VASP also relaxed the states that are stable or nearly so in a larger supercell, of 128 atoms whose images lie 15.4 Å apart, and corrected them likewise. That changed their energies by −0.02 eV at +2, +0.10 eV at +1 and +0.09 eV at 0. In that cell they and the perfect crystal were last relaxed with four k-points in place of one, which by itself changed their energies by up to 0.05 eV. HSE06 wasn't run in that cell, and its energies at those charges are given the same changes. A still larger cell might move a level by up to as much again, either way. Any other charge takes the change of the nearest one that was repeated.", "As the Fermi level rises through the gap, the defect's charge goes from +2 to +1, then 0. (+2/+1) lies 0.46 eV above the valence-band top and 0.68 eV below the conduction-band bottom. (+1/0) lies 0.84 eV above the valence-band top and 0.30 eV below the conduction-band bottom. No negative state was found to be stable in the gap.", "Counting from the valence-band top, the study from r²SCAN's energies, in the same gap, has (+2/+1) at 0.41 eV; (+1/0) at 0.83 eV.", "At a charge of +2, it has 4 Si at 2.42 to 2.45 Å, where Si had 4 Si at 2.36 Å. At a charge of +1, with one unpaired electron and 45% of the atoms' spin on two Si and one S, it has 4 Si at 2.40 to 2.48 Å, where Si had 4 Si at 2.36 Å. At a charge of 0, it has 4 Si at 2.37 to 2.51 Å, where Si had 4 Si at 2.36 Å.", "The defect's own relaxation in HSE06 gained 0.00 eV at +2, 0.00 eV at +1 and 0.00 eV at 0.", "At a charge of +2 the defect can capture an electron from the conduction-band bottom, which frees 0.68 eV. The atoms then move, by 0.9 amu^½ Å in mass-weighted distance, and give 0.09 eV to phonons. By the forces that set off that motion, the phonons' mean energy is 41 meV. Any error in HSE06's gap passes into these energies. This hybrid's light, as it's calculated here, wasn't checked against measurement. In r²SCAN a larger supercell with four k-points makes the relaxation energy 67% lower. If the defect's level is nearly degenerate, those four can hide a real Jahn–Teller distortion, and that cell's value may itself be too low. Neither cell's value is known to be right. This capture's own is the first cell's, so it and the distance, Huang–Rhys factor, barrier and emission that go with it can't be trusted. The zero-phonon line doesn't depend on it."], "on DD-RSH-CAM": ["Our DFT code then relaxed the perfect cell and three of the defect's structures in DD-RSH-CAM, on the same lattice. The perfect cell's atoms hardly moved. The valence-band top is the perfect cell's highest level, moved by DD-RSH-CAM's step from its k-point to the true top, and the gap of 1.1 eV is DD-RSH-CAM's by our DFT code. DD-RSH-CAM's share of exact exchange falls from 100% at short range to 8% at long range, which is the inverse of the crystal's electronic permittivity, and is half way between at 0.4 Å.", "At each structure's end our DFT code searched for a lower electronic state, with the net spin free. The atoms were held in that search, so it can miss a state that is lower only once they have moved. For the states that count it found none more than 0.03 eV lower.", "With r²SCAN, VASP also relaxed the states that are stable or nearly so in a larger supercell, of 128 atoms whose images lie 15.4 Å apart, and corrected them likewise. That changed their energies by −0.02 eV at +2, +0.10 eV at +1 and +0.09 eV at 0. In that cell they and the perfect crystal were last relaxed with four k-points in place of one, which by itself changed their energies by up to 0.05 eV. DD-RSH-CAM wasn't run in that cell, and its energies at those charges are given the same changes. A still larger cell might move a level by up to as much again, either way. Any other charge takes the change of the nearest one that was repeated.", "As the Fermi level rises through the gap, the defect's charge goes from +2 to +1, then 0. (+2/+1) lies 0.40 eV above the valence-band top and 0.69 eV below the conduction-band bottom. (+1/0) lies 0.75 eV above the valence-band top and 0.33 eV below the conduction-band bottom. No negative state was found to be stable in the gap.", "Counting from the valence-band top, the study from r²SCAN's energies, in HSE06's gap of 1.1 eV, has (+2/+1) at 0.41 eV; (+1/0) at 0.83 eV. That puts (+2/+1) 0.73 eV and (+1/0) 0.31 eV below HSE06's conduction-band bottom.", "At a charge of +2, it has 4 Si at 2.42 to 2.45 Å, where Si had 4 Si at 2.36 Å. At a charge of +1, with one unpaired electron and 44% of the atoms' spin on two Si and one S, it has 4 Si at 2.40 to 2.48 Å, where Si had 4 Si at 2.36 Å. At a charge of 0, it has 4 Si at 2.37 to 2.51 Å, where Si had 4 Si at 2.36 Å.", "The defect's own relaxation in DD-RSH-CAM gained 0.00 eV at +2, 0.00 eV at +1 and 0.00 eV at 0.", "At a charge of +2 the defect can capture an electron from the conduction-band bottom, which frees 0.69 eV. The atoms then move, by 0.9 amu^½ Å in mass-weighted distance, and give 0.08 eV to phonons. By the forces that set off that motion, the phonons' mean energy is 41 meV. Any error in DD-RSH-CAM's gap passes into these energies. This hybrid's light, as it's calculated here, wasn't checked against measurement. In r²SCAN a larger supercell with four k-points makes the relaxation energy 67% lower. If the defect's level is nearly degenerate, those four can hide a real Jahn–Teller distortion, and that cell's value may itself be too low. Neither cell's value is known to be right. This capture's own is the first cell's, so it and the distance, Huang–Rhys factor, barrier and emission that go with it can't be trusted. The zero-phonon line doesn't depend on it."]}, "run_times": ["HSE06 single point, with a search for lower states, in our DFT code, 2 runs (54 atoms): 11 to 13 s each on one H100.", "HSE06 relaxation, with a search for lower states, in our DFT code, 2 runs (54 atoms): 17 to 24 s each on one H200.", "HSE06 band edges of the host in our DFT code (2 atoms): 4 s on 16 vCPUs (AMD EPYC).", "HSE06 relaxation, with a search for lower states, in our DFT code, 2 runs (54 atoms): 11 to 14 s each on one H100.", "DD-RSH-CAM single point, with a search for lower states, in our DFT code (54 atoms): 16 s on one H100.", "DD-RSH-CAM relaxation, with a search for lower states, in our DFT code, 3 runs (54 atoms): 11 to 24 s each on one H100.", "DD-RSH-CAM band edges of the host in our DFT code (2 atoms): 5 s on 16 vCPUs (AMD EPYC).", "DD-RSH-CAM relaxation, with a search for lower states, in our DFT code (54 atoms): 32 s on one H200.", "DD-RSH-CAM single point, with a search for lower states, in our DFT code (54 atoms): 16 s on one H200.", "HSE06 single point of a reference in our DFT code, 2 runs (2 to 32 atoms): 7 to 44 s each on 8 vCPUs (AMD EPYC).", "r²SCAN single point, with a search for lower states, in our DFT code, 4 runs (54 atoms): 35 to 47 s each on 8 vCPUs (AMD EPYC).", "r²SCAN single point of a reference in our DFT code, 2 runs (2 to 32 atoms): 2 to 5 s each on 8 vCPUs (AMD EPYC).", "G₀W₀ of the host in our DFT code (2 atoms): 5 s on 32 vCPUs (AMD EPYC).", "G₀W₀ of a doped supercell in our DFT code, 2 runs (54 atoms): 14 to 16 s each on 32 vCPUs (AMD EPYC)."]}